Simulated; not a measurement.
{"formula": "SrMgSn", "space_group": "Pnma", "property": "Seebeck coefficient against doping and temperature", "of": {"carriers": "electrons"}, "method": {"name": "Boltzmann equation at a constant relaxation time, on r²SCAN's bands with spin–orbit coupling", "program": "The DFT code and BoltzTraP2 26.3.1", "known_error": "In our tests on six undoped semimetals at 300 K, it had the wrong sign in four, and missed the measured coefficients by 9 to 177 μV/K. In later tests with the DFT code on ScAs and WSi₂, whose bands overlap by over 1 eV, it had the right signs, and missed their small coefficients by up to 7 μV/K. In our tests on 18 doped crystals with gaps under 1 eV in r²SCAN, it missed 76 measured coefficients by 24 μV/K in the median, and nine in ten by under 100. Our checks add no k-points between the lines that a note describes, so a value can occasionally be off by several times what they show, above all where many bands cross near an edge, as in a supercell."}, "notes": ["Each mass is that of one parabolic band with as many electrons and the same conductivity or Seebeck coefficient. Those are of the electrons alone, and count the undoped crystal's own among them.", "The values without an axis are for grains of all orientations side by side.", "While one sign of carrier conducts, the coefficient depends on how the relaxation time changes with energy, and not on its length. The second set of values has scattering in proportion to the density of states, which in doped crystals missed measurements by more, nearly always falling short, and sometimes had the wrong sign. Among undoped semimetals it had the measured sign in CoSi, NbP, NbAs, TaAs and ScAs, but on r²SCAN's bands not in Fe₂VAl.", "The highest power factor is sought among the dopings of 10¹⁷ to 10²¹ per cm³ that give the coefficient the carriers' own sign, and leave the Fermi level within 0.5 eV of the overlap.", "Doping only moves the Fermi level in the static crystal's bands, which is crude at 10²¹ per cm³. Phonon drag and polarons are left out, and whether the crystal can be so doped or so heated isn't calculated."], "caution": "Some of these results are doubtful; see the notes after them.", "structure": {"cell": {"a": 8.209, "b": 4.888, "c": 8.856}, "sites": [["Sr", "4c", 0.0109, 0.25, 0.1895], ["Mg", "4c", 0.1474, 0.25, 0.5678], ["Sn", "4c", 0.2788, 0.25, 0.8931]], "relaxed_in": "r²SCAN", "starting_structure": "a measured one from the Crystallography Open Database"}, "values": {"net_doping_per_cm3": [1e+18, 1e+19, 1e+20, 1e+21], "seebeck_coefficient_microvolt_per_K": {"300 K": [-33, -71, -126, -42], "600 K": [-46, -61, -142, -80], "900 K": [-47, -54, -115, -110]}, "seebeck_coefficient_with_scattering_by_density_of_states_microvolt_per_K": {"300 K": [40, 44, -17, -7], "600 K": [26, 26, 7, -27], "900 K": [27, 26, 14, -35]}, "seebeck_coefficient_by_axis_microvolt_per_K": {"a": {"300 K": [26, -4, -85, -61], "600 K": [43, 31, -71, -102], "900 K": [36, 30, -35, -125]}, "b": {"300 K": [-55, -87, -127, -41], "600 K": [-99, -111, -158, -77], "900 K": [-105, -111, -152, -106]}, "c": {"300 K": [-58, -116, -149, -35], "600 K": [-38, -57, -155, -74], "900 K": [-25, -34, -106, -107]}}, "conductivity_over_relaxation_time_1e18_per_ohm_m_s": {"300 K": [2.8, 3.0, 8.0, 53], "600 K": [6.1, 6.2, 9.1, 51], "900 K": [10, 10, 12, 48]}, "conductivity_over_relaxation_time_by_axis_1e18_per_ohm_m_s": {"a": {"300 K": [2.4, 2.3, 4.0, 23], "600 K": [4.8, 4.6, 4.9, 24], "900 K": [7.8, 7.7, 7.5, 24]}, "b": {"300 K": [4.6, 4.9, 14, 90], "600 K": [8.8, 9.1, 15, 86], "900 K": [14, 15, 19, 80]}, "c": {"300 K": [1.5, 1.6, 6.1, 45], "600 K": [4.6, 4.7, 7.2, 42], "900 K": [8.9, 8.9, 10, 40]}}, "undoped_seebeck_coefficient_microvolt_per_K": {"300 K": -28, "600 K": -45, "900 K": -46}, "undoped_seebeck_coefficient_with_scattering_by_density_of_states_microvolt_per_K": {"300 K": 39, "600 K": 26, "900 K": 28}, "undoped_seebeck_coefficient_by_axis_microvolt_per_K": {"a": {"300 K": 30, "600 K": 44, "900 K": 37}, "b": {"300 K": -51, "600 K": -98, "900 K": -104}, "c": {"300 K": -51, "600 K": -36, "900 K": -24}}, "undoped_conductivity_over_relaxation_time_1e18_per_ohm_m_s": {"300 K": 2.8, "600 K": 6.1, "900 K": 10}, "undoped_conductivity_over_relaxation_time_by_axis_1e18_per_ohm_m_s": {"a": {"300 K": 2.4, "600 K": 4.8, "900 K": 7.8}, "b": {"300 K": 4.5, "600 K": 8.8, "900 K": 14}, "c": {"300 K": 1.5, "600 K": 4.6, "900 K": 8.9}}, "undoped_carriers_of_each_sign_per_cm3": {"300 K": 1.2e+19, "600 K": 4e+19, "900 K": 8.4e+19}, "fermi_level_above_the_conduction_band_bottom_eV": {"300 K": [0.01, 0.02, 0.08, 0.28], "600 K": [-0.01, 0.0, 0.05, 0.26], "900 K": [-0.03, -0.03, 0.02, 0.24]}, "conductivity_mass_in_electron_masses": {"300 K": [0.31, 0.32, 0.37, 0.53], "600 K": [0.4, 0.4, 0.42, 0.56], "900 K": [0.47, 0.47, 0.48, 0.59]}, "seebeck_mass_in_electron_masses": {"300 K": [0.96, 1.0, 1.2, 1.4], "600 K": [1.2, 1.2, 1.2, 1.4], "900 K": [1.3, 1.3, 1.3, 1.4]}, "highest_power_factor_over_relaxation_time_1e10_W_per_m_K2_s": {"300 K": 13, "600 K": 35, "900 K": 58}, "doping_at_that_power_factor_per_cm3": {"300 K": 2e+20, "600 K": 5e+20, "900 K": 9e+20}, "seebeck_coefficient_at_that_power_factor_microvolt_per_K": {"300 K": -106, "600 K": -110, "900 K": -117}, "overlap_of_these_bands_eV": 0.06}, "ground_state": {"method": "r²SCAN", "program": "dft", "energy_above_hull_meV_per_atom": 0, "magnetic_order": "none"}, "notes_on_the_results": {"notes": ["The undoped crystal's own electrons and holes change the coefficient by 10 μV/K or more up to 10²⁰ per cm³ at 300 K, up to 10²⁰ at 600 K and up to 10²⁰ at 900 K, and the second set's often at heavier doping and lower temperature too. Those values hang on the overlap, and on giving electrons and holes the same relaxation time. r²SCAN can close a real gap. HSE06 gives these bands no gap.", "The bands have an overlap of 0.06 eV, against a gap or overlap of under 0.05 eV without spin–orbit coupling. A narrow gap or an overlap can change much with the method, and these results with it.", "Within 0.3 eV of their bottom, the conduction bands have minima at a point near k = (0.15, 0, 0) (2 valleys), at the zone-boundary point k = (0, 0.5, 0.5) (one valley, shared by 2 bands, 0.05 eV higher) and at a point near k = (0, 0.42, 0) (2 valleys, 0.26 eV higher). Here k is in the reciprocal axes of the conventional cell. Valleys with a barrier of under 15 meV between them count as one. Where two bands cross, the interpolation can make the crossing look like a valley.", "The sums count the calculated bands' states within 1.2 eV of the band edges, with BoltzTraP2's limit on the Fermi function's argument (fd._FD_XMAX) set to 60. For the second set, our script finds the mean squared velocity at each energy in bins of 0.005 meV, on up to eight randomly shifted k-meshes.", "BoltzTraP2 interpolated the bands from 1,352 k-points that symmetry leaves distinct, and misses further points near the edges by about 1 meV. The crystal's lattice planes lie up to 8.9 Å apart, so each k-point near a band edge was put on a line of 12 across the zone, at right angles to those planes. As a check, the sums were repeated with lines of half as many, and with a Fourier series that is smoother from one line to the next, and on a coarser mesh of the interpolated bands, each time with other random shifts. That changes the given tables of Seebeck coefficients and conductivities by 5% or less, with a coefficient's size taken as at least 86 μV/K and at most 500.", "If the real crystal has a gap, even HSE06 may leave it too narrow or closed, since the structure was relaxed without one, which can move the bonds that set it.", "The undoped values hang on the overlap, and the coefficient above all on the assumption that electrons and holes have the same relaxation time. At 300, 600 and 900 K the two sets disagree even in its sign, so the bands alone don't settle it.", "The remaining notes are on the crystal's structure and ground state.", "The ground state's bands, in r²SCAN, touch or overlap only slightly, and that functional can close a real gap."]}, "run_times": {"this_property": ["r²SCAN+SOC single point with band energies, 8 runs (12 atoms, 54 k-points): from 22 s (bands at 28 k-points) to 2.9 min (bands at 196 k-points) on 16 vCPUs, summing to 15 min.", "BoltzTraP2, band interpolation and Boltzmann transport, 4 runs (12 atoms, 11 bands): from 16 s to 37 s (both of those: 1,352 irreducible k-points) on 4 vCPUs (AMD EPYC), summing to 1.9 min.", "BoltzTraP2, band interpolation and search for valleys (12 atoms, 11 bands, 576 irreducible k-points): 12 s on 4 vCPUs (AMD EPYC).", "Together these used 4.2 vCPU-hours."]}}